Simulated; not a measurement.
{"material": "amorphous La₇₁Hf₂₀Al₉ oxide", "family": "amorphous high-κ oxides", "design": {"base": "La", "second": "Al", "second_percent": 9, "third": "Hf", "third_percent": 20, "fourth": null, "fourth_percent": 0, "nitrogen": 0}, "nominal_atomic_percent": {"Al": 3.46, "Hf": 7.69, "La": 27.31, "O": 61.54}, "method": "One cell of this glass, which learned potentials quenched from the melt and DFT then relaxed. One cell's values scatter about the glass's. Springs kept the hot anions from pairing. So fast a quench leaves more disorder than a real glass has, and the composition may really crystallise or unmix. VASP then calculated the cells in r²SCAN+rVV10 at one k-point, without spin. A cell counts as relaxed if no force is over 0.15 eV/Å. A learned potential proposes how the ions follow a strain or a field, and directions in which it slides are pinned. That can leave one cell's modulus a fifth too high. The moduli are Voigt's averages, an upper bound. Neighbours are counted within 1.32 times the cation's usual distance to its three nearest anions, and their means are over the cations. The mean bond length averages each kind of bond's median. The formation energy is from the elements' crystals and molecules, whose runs had their own cutoff and k-meshes, with no correction. The electrons' responses are plain r²SCAN's. The spectrum is of independent electrons on a finer mesh, with the empty bands raised by HSE06's shift. Tauc's line is fitted where α is 30,000 to 200,000 per cm, and no gap is given where it ends well below the cells' lowest transitions. The index is at 633 nm, from ε∞ in a finite field, with that spectrum's dispersion.", "check_against_measurements": {"summary": "Against measurements on dense films and bulk glasses of oxides and oxynitrides, this method's mean error, and its root-mean-square error in a change, were: density 1% low and 5% (45 cases); Young's modulus 18% low and 21% (29 cases); index 1% high and 3% (34 cases); dielectric constant κ 3% low and 37% (76 cases); Tauc gap 13% low and 23% (31 cases, and 1 with no value). Over amorphous materials of all sorts, they were 1% high and 2% for 50 bond lengths, and 1% high and 13% for 53 coordination numbers. No formation energy or thermal conductivity was compared.", "properties": {"density": {"bar": "met", "least_change_taken_as_resolved": "12%"}, "Young's modulus": {"bar": "missed, with an error in a change of 21% (23% among films), against a bar of 11% and 64% for predicting no change", "least_change_taken_as_resolved": "26%"}, "refractive index": {"bar": "missed, with an error in a change of 4.1% among films, against a bar of 3.5% and 19% for predicting no change", "least_change_taken_as_resolved": "7%"}, "dielectric constant κ": {"bar": "missed, with an error in a change of 37% (45% among films), against a bar of 15% and 90% for predicting no change", "least_change_taken_as_resolved": "57%"}, "Tauc gap": {"bar": "missed, with an error in a change of 23%, against a bar of 9% and 39% for predicting no change", "least_change_taken_as_resolved": "26%"}, "mean bond length": {"bar": "missed, with an error in a change of 2.7% among films, against a bar of 2% and 22% for predicting no change", "least_change_taken_as_resolved": "4%"}, "mean coordination number": {"bar": "missed, with an error in a change of 13% (15% among films), against a bar of 10% and 69% for predicting no change", "least_change_taken_as_resolved": "17%"}}}, "known_limit": "In the comparison with measurements, five of nine films with much La or Zr had a calculated κ of 1.6 to 1.8 times the measured one, though two of LaLuO₃ had a third too little. So a rise in κ that comes from adding either may not be real.", "atoms_in_the_cell": {"Al": 3, "Hf": 8, "La": 27, "O": 61}, "density_g_per_cm3": 6.508, "youngs_modulus_gpa": 86.743, "mean_coordination": 6.184, "mean_bond_length_angstrom": 2.372, "formation_energy_ev_per_atom": -3.675, "static_dielectric_constant": 21.771, "refractive_index": 2.026, "tauc_gap_ev": 5.061, "bulk_modulus_gpa": 87.731, "shear_modulus_gpa": 32.483, "electronic_dielectric_constant": 3.985, "hse06_gap_between_levels_at_gamma_ev": 4.819, "failures": [], "structure_from_the_learned_potential": {"cubic_cell_side_angstrom": 11.678, "positions_angstrom": {"Al": [[8.537, 11.087, 10.571], [5.03, 11.129, 2.869], [1.582, 8.111, 11.485]], "Hf": [[3.12, 10.914, 0.718], [11.329, 5.951, 4.723], [2.806, 4.147, 5.216], [5.32, 5.039, 2.479], [1.345, 8.316, 6.408], [9.402, 8.797, 6.225], [8.036, 3.737, 4.655], [8.118, 0.835, 7.577]], "La": [[9.699, 2.734, 10.379], [10.782, 3.148, 2.717], [7.251, 8.216, 9.102], [0.462, 9.295, 3.317], [8.824, 11.354, 3.319], [7.274, 4.167, 8.005], [5.475, 1.903, 4.995], [10.467, 6.298, 9.155], [6.241, 10.003, 6.051], [2.009, 5.548, 8.566], [5.038, 6.622, 6.612], [0.977, 5.375, 0.753], [1.837, 2.0, 9.444], [4.704, 5.623, 10.838], [3.52, 9.166, 9.286], [3.336, 2.649, 1.074], [7.502, 7.378, 3.89], [11.622, 0.19, 0.712], [6.893, 2.064, 1.25], [6.146, 8.925, 0.837], [5.469, 0.688, 9.635], [10.92, 2.914, 6.874], [11.076, 10.827, 8.298], [3.489, 7.804, 3.408], [9.865, 8.604, 0.221], [2.558, 11.63, 6.35], [8.572, 5.484, 0.819]], "O": [[8.388, 2.512, 6.358], [6.342, 4.71, 0.7], [7.339, 2.184, 9.027], [5.201, 2.192, 11.305], [11.319, 9.434, 5.796], [4.653, 10.552, 11.056], [4.146, 0.618, 1.928], [0.046, 7.463, 10.909], [7.611, 11.108, 9.064], [4.254, 9.698, 2.147], [7.891, 9.56, 11.15], [3.989, 5.434, 4.21], [0.573, 3.8, 8.438], [11.183, 5.619, 2.715], [1.543, 10.793, 2.047], [4.876, 11.376, 4.584], [1.056, 3.225, 1.592], [9.48, 4.328, 8.408], [7.75, 2.028, 3.693], [1.556, 9.811, 7.806], [2.347, 9.499, 5.037], [2.742, 4.098, 10.377], [8.353, 0.843, 11.517], [0.85, 4.246, 5.131], [8.631, 6.794, 10.445], [5.513, 7.078, 2.35], [8.207, 9.51, 4.566], [9.935, 4.264, 4.876], [5.469, 7.825, 10.665], [7.436, 5.052, 3.203], [8.245, 7.701, 1.703], [6.493, 4.394, 5.773], [6.703, 11.176, 2.318], [10.653, 4.866, 11.219], [3.433, 4.672, 6.959], [1.92, 9.771, 11.107], [1.217, 7.213, 4.503], [5.34, 8.164, 4.869], [3.637, 5.094, 1.348], [5.168, 3.061, 2.864], [8.966, 10.864, 6.665], [3.482, 0.388, 8.422], [10.697, 0.93, 2.826], [9.937, 1.272, 8.352], [10.357, 10.013, 1.996], [6.197, 0.639, 6.854], [11.583, 1.612, 10.581], [5.855, 5.886, 8.681], [3.221, 2.233, 5.264], [9.006, 3.216, 1.143], [1.622, 7.77, 1.542], [2.941, 7.448, 7.389], [2.684, 7.111, 10.489], [0.788, 0.995, 7.291], [0.22, 6.603, 6.942], [9.796, 8.555, 8.204], [10.275, 10.644, 10.589], [5.312, 8.99, 7.857], [2.311, 0.862, 11.567], [9.792, 7.226, 4.908], [7.569, 7.834, 6.648]]}}, "structure_relaxed_by_dft": {"cubic_cell_side_angstrom": 11.674, "positions_angstrom": {"Al": [[8.55, 11.082, 10.58], [4.994, 11.127, 2.863], [1.584, 8.1, 11.476]], "Hf": [[3.111, 10.911, 0.699], [11.326, 5.953, 4.712], [2.808, 4.137, 5.208], [5.328, 5.034, 2.48], [1.349, 8.319, 6.401], [9.384, 8.791, 6.238], [8.037, 3.733, 4.68], [8.113, 0.839, 7.595]], "La": [[9.719, 2.741, 10.382], [10.797, 3.138, 2.756], [7.248, 8.213, 9.108], [0.448, 9.316, 3.328], [8.804, 11.342, 3.255], [7.253, 4.162, 8.018], [5.487, 1.886, 4.988], [10.469, 6.282, 9.139], [6.24, 10.01, 6.035], [2.02, 5.554, 8.563], [5.045, 6.615, 6.596], [0.975, 5.371, 0.742], [1.844, 2.02, 9.435], [4.702, 5.63, 10.849], [3.514, 9.163, 9.269], [3.336, 2.645, 1.077], [7.518, 7.378, 3.887], [11.605, 0.195, 0.705], [6.913, 2.077, 1.24], [6.147, 8.93, 0.846], [5.457, 0.666, 9.632], [10.919, 2.921, 6.884], [11.079, 10.822, 8.274], [3.488, 7.788, 3.393], [9.879, 8.592, 0.199], [2.566, 11.645, 6.323], [8.583, 5.488, 0.831]], "O": [[8.38, 2.497, 6.353], [6.357, 4.702, 0.7], [7.345, 2.184, 9.045], [5.206, 2.179, 11.303], [11.305, 9.44, 5.822], [4.65, 10.541, 11.048], [4.103, 0.615, 1.937], [0.056, 7.437, 10.89], [7.595, 11.127, 9.098], [4.229, 9.694, 2.14], [7.897, 9.556, 11.155], [4.008, 5.431, 4.223], [0.538, 3.837, 8.477], [11.165, 5.615, 2.707], [1.525, 10.779, 2.018], [4.867, 11.375, 4.581], [1.054, 3.222, 1.605], [9.458, 4.331, 8.404], [7.754, 2.027, 3.692], [1.549, 9.794, 7.817], [2.335, 9.517, 5.035], [2.755, 4.091, 10.368], [8.425, 0.823, 11.571], [0.848, 4.239, 5.113], [8.621, 6.763, 10.437], [5.514, 7.073, 2.332], [8.213, 9.526, 4.564], [9.925, 4.287, 4.891], [5.469, 7.821, 10.677], [7.426, 5.048, 3.22], [8.261, 7.703, 1.708], [6.495, 4.412, 5.786], [6.663, 11.18, 2.293], [10.67, 4.862, 11.211], [3.421, 4.649, 6.962], [1.914, 9.758, 11.099], [1.225, 7.217, 4.495], [5.336, 8.155, 4.857], [3.634, 5.092, 1.358], [5.169, 3.056, 2.854], [8.911, 10.834, 6.699], [3.466, 0.381, 8.418], [10.698, 0.915, 2.84], [9.933, 1.262, 8.351], [10.355, 10.001, 1.968], [6.186, 0.644, 6.861], [11.585, 1.588, 10.543], [5.836, 5.885, 8.684], [3.229, 2.228, 5.257], [9.031, 3.224, 1.155], [1.608, 7.763, 1.54], [2.948, 7.449, 7.367], [2.685, 7.098, 10.485], [0.774, 1.027, 7.227], [0.219, 6.612, 6.938], [9.775, 8.549, 8.22], [10.282, 10.624, 10.562], [5.322, 9.036, 7.865], [2.315, 0.866, 11.538], [9.798, 7.239, 4.898], [7.563, 7.816, 6.645]]}}, "run_times": ["melt and quench on the learned potential PET-MAD-S 1.6 (with VASP's single points, to correct its pressure), 6 runs (99 to 104 atoms): 6,802 to 14,151 s each on 4 vCPUs (AMD EPYC).", "r²SCAN+rVV10 relaxation in VASP, 6 runs (99 to 104 atoms): 569 to 3,558 s each on 16 vCPUs (AMD EPYC, Intel Xeon).", "r²SCAN response to a field in VASP, 4 runs (99 to 104 atoms): 2,165 to 5,067 s each on 16 vCPUs (AMD EPYC, Intel Xeon).", "r²SCAN+rVV10 force constants in VASP, 4 runs (99 to 104 atoms): 2,942 to 4,269 s each on 16 vCPUs (AMD EPYC).", "r²SCAN+rVV10 elastic constants in VASP, 5 runs (99 to 104 atoms): 2,503 to 5,870 s each on 16 vCPUs (AMD EPYC, Intel Xeon).", "HSE06 levels in VASP, 4 runs (99 to 104 atoms): 331 to 640 s each on 16 vCPUs (AMD EPYC, Intel Xeon).", "r²SCAN optical spectrum in VASP, 4 runs (99 to 104 atoms): 1,076 to 2,355 s each on 16 vCPUs (AMD EPYC, Intel Xeon).", "r²SCAN response to a field in VASP (again, by damped steps, as the Born charges had missed their sum rule) (99 atoms): 4,880 s on 16 vCPUs (AMD EPYC).", "r²SCAN+rVV10 elastic constants in VASP, with no result: 5,540 s on 16 vCPUs (AMD EPYC)."]}